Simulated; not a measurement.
{"formula": "SrNb2O4", "space_group": "Pbcm", "property": "point defect", "of": {"defect": "N on O's site", "site": ["O", "8e", 0.0093, 0.1445, 0.5044]}, "method": {"name": "r²SCAN supercell at one k-point, searched from several starting structures in PBEsol, corrected for its size, and set against HSE06's band edges", "program": "VASP 6.6.1, with our DFT code for the band edges and the permittivity, and pydefect 0.10.1 for the correction", "known_error": "Twenty-four acceptors' levels were 0.26 eV from measured ones on average, and mostly too deep; formation energies were 0.5 eV off for Schottky and Frenkel pairs, nearly all in halides, and a like calculation of neutral oxygen vacancies was 0.8 eV off."}, "notes": ["Only the nearest neighbours are listed, so longer bonds may be left out.", "The remaining notes are on the crystal's structure and ground state.", "The gap in r²SCAN is typically 20 to 30% too narrow, by our tests."], "structure": {"cell": {"a": 5.092, "b": 12.537, "c": 5.879}, "sites": [["Sr", "4d", 0.1987, 0.0036, 0.25], ["Nb", "4c", 0.3454, 0.25, 0], ["Nb", "4d", 0.1572, 0.7472, 0.25], ["O", "4d", 0.4876, 0.6461, 0.25], ["O", "4d", 0.4886, 0.8507, 0.25], ["O", "8e", 0.0093, 0.1445, 0.5044]], "relaxed_in": "r²SCAN", "starting_structure": "a calculated one from the Materials Project"}, "values": {"host_band_gap_eV": 1.89, "stable_charges": [0, -1], "transition_levels": [{"charges": "0/-1", "above_valence_band_eV": 0.07, "below_conduction_band_eV": 1.82, "kind": "shallow acceptor"}], "formation_energy_with_fermi_level_at_valence_band_top_eV": {"0": 1.29, "-1": 1.35}, "formation_energy_with_fermi_level_in_mid_gap_eV": 0.41, "growth_for_these_energies": {"favours_the_defect": "most", "chemical_potentials_from_elements_at_0_K_eV": {"N": -2.17, "O": -4.21}, "in_equilibrium_with": ["solid Nb₂N from the Materials Project", "solid NbN from the Materials Project", "solid Sr₅Nb₄O₁₅ from the Materials Project"]}}, "ground_state": {"method": "r²SCAN", "program": "our DFT code", "energy_above_hull_meV_per_atom": 0, "magnetic_order": "none"}, "notes_on_the_results": {"notes": ["Charges from +1 to −1 were calculated, in a supercell of 112 atoms whose images lie 11.8 Å apart. There, at one mean-value k-point, away from Γ, VASP relaxed eight defect structures with PBEsol, and then, with r²SCAN, the best at each charge that the defect held. A relaxation stops, often at its first step in the second functional, once it is predicted to gain under 4 meV more in the first or 8 meV in the second, and that gain is counted. One that runs out of steps may have up to 50 meV left. The size correction (after Kumagai and Oba) uses a static permittivity of 8.0 to 14.1 by axis. Of three sites it is on the one that is lowest at a charge of −1, by 0.16 and 0.24 eV in PBEsol. Its other charges were started only there, and on another site its levels may differ.", "Aligned by the mean electrostatic potential, HSE06's valence-band top lies 0.28 eV below r²SCAN's, and its conduction-band bottom 0.30 eV above r²SCAN's, whose gap is 1.31 eV with the supercell's settings. Unless it is said below, a deep level stays put while those edges move, so its depth changes by that edge's shift.", "The level (0/−1) is shallow: no deeper state of its hole was found by a search that began in PBEsol, and a hydrogen-like model with a calculated band mass of 0.63 free-electron masses binds it by roughly 0.067 eV.", "At a charge of −1, it has 3 Nb at 2.13 Å and 2 Sr at 2.48 to 2.54 Å, where O had 3 Nb at 2.16 Å and 2 Sr at 2.51 to 2.58 Å.", "N₂ and O₂ are taken as no richer than at 1000 K and 1 bar, and all else is at 0 K. With the Fermi level less than 0.54 eV below the conduction-band bottom its energy is below zero, so it would form until it had pushed the Fermi level back."]}, "run_times": {"this_property": ["Our DFT code, r²SCAN single point (28 atoms, 24 k-points): 16 s on 4 vCPUs (Intel Xeon 6975P-C).", "Our DFT code, HSE06 single point with band energies (28 atoms, 64 k-points, bands at 3 k-points): 2.8 min on 32 vCPUs (AMD EPYC).", "Our DFT code, r²SCAN single point with band energies (28 atoms, 64 k-points, bands at 4 k-points): 27 s on 4 vCPUs (AMD EPYC).", "Our DFT code, r²SCAN DFPT Γ-point phonons, permittivity and Born charges with their ground state (28 atoms, 48 k-points, further k-points of its own for the field's response): 2.4 min on 16 vCPUs (AMD EPYC).", "pydefect, finite-size charge corrections, 15 runs: 2 to 3 s each on 4 vCPUs, summing to 41 s.", "Its runs, timed or not, include those on the perfect crystal, and any on an element, but not those behind its hull of competing phases."]}}